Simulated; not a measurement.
{"formula": "CoRhP", "space_group": "P4/nmm", "property": "optical response and colour of a metal", "method": {"name": "r²SCAN", "program": "dft", "known_error": "In our tests on 21 metals, its reflectance near 633 nm missed the measured one by 4 percentage points in the median, but by 19 to 28 in copper, TiN and AuAl₂, and in an earlier test by 38 in VN."}, "notes": ["The spectrum is that of independent particles, without local fields or spin–orbit coupling. The free electrons' damping isn't calculated, but taken as 0.1 eV. The transitions between bands are smeared by 0.1 eV, and their lifetimes, which would smooth peaks and dips, are left out.", "A reflectance is a flat surface's at normal incidence, and the colour is that of its mirror reflection in daylight. They and ε are means over polarisations. The film is free-standing and has that mean ε, and the sunlight is AM1.5G. The sphere is far smaller than the wavelength, and a value for a range is a mean over photon energy.", "These are the figures of the magnetic order that is given, and can change much with that order. The plasma energy and colour can be far off if the moments are false.", "The lowest plasmon is taken as the first energy at which ε₁ rises through zero with an ε₂ under 2, or under 5 if that zero is sharp. The strongest peak of energy loss can lie far higher. Over 8 eV ε₁ often grazes zero, so the plasmon can be many eV wide, and another zero could have counted. Its energy hasn't been tested against measurement.", "The remaining notes are on the crystal's structure and ground state.", "r²SCAN puts the magnetic metals Cr, Fe and Co too low in energy beside many of their compounds, so one that has been made can seem unstable, most of all where that element is among its competing phases.", "r²SCAN can give a metal moments that are too large, or that the real one lacks, and can choose the wrong order."], "values": {"unscreened_plasma_energy_of_free_electrons_eV": 2.56, "least_unscreened_plasma_energy_over_polarisations_eV": 2.27, "polarisation_of_plasmon_and_onset": "across c", "lowest_plasmon_eV": 22.0, "interband_onset_eV": null, "reflectance_percent": {"450 nm": 47, "550 nm": 49, "633 nm": 48, "650 nm": 47}, "permittivity_at_633_nm": {"ε1": 12, "ε2": 18}, "interband_ε2": {"0.5 eV": 54, "0.75 eV": 37, "1 eV": 20, "1.25 eV": 12, "1.5 eV": 13, "2 eV": 18, "3 eV": 16, "5 eV": 9.2}, "colour_CIELAB": {"L*": 75, "a*": -2, "b*": 1, "C*": 3}, "sunlight_absorbed_by_an_opaque_piece_percent": 51, "daylight_through_a_10_nm_film_percent": 22, "width_of_hyperbolic_range_eV": 0.0, "absorption_of_a_small_sphere_in_water_um2_per_um3": {"400 to 700 nm": 10, "700 to 1350 nm": 5.3}, "mean_interband_ε2_from_800_to_2500_nm": 24}, "structure": {"origin_choice": 2, "cell": {"a": 3.531, "c": 5.681}, "sites": [["Co", "2a", 0.75, 0.25, 0], ["Rh", "2c", 0.25, 0.25, 0.3712], ["P", "2c", 0.25, 0.25, 0.765]], "relaxed_in": "r²SCAN", "starting_structure": "a calculated one from the Alexandria database"}, "ground_state": {"method": "r²SCAN", "program": "dft", "energy_above_hull_meV_per_atom": 47, "magnetic_order": "antiferromagnetic"}, "notes_on_the_results": {"notes": ["The free electrons' plasma energy is 2.56 eV (2.7 across c and 2.3 along c). The plasmon is given for light polarised across c, where the crystal conducts best. That polarisation's ε₁ first rises through zero at 0.85 eV, but with an ε₂ of 20 that is too damped to count as a plasmon. The lowest zero that is sharp, or has little loss, is the plasmon at 22.00 eV.", "Up to 8 eV, the mean ε₂ of the transitions between bands has a local peak of 21 at 2.4 eV. For light polarised across c, the ε₂ of the transitions between bands is already over 1 at 0.3 eV, the lowest energy that is looked at, so no onset is given. A clear window, in which it stays under 1 just above the plasmon, is looked for only where the plasmon lies under 5 eV.", "At 633 nm, by axis, ε is 15 + 15i across c and 6.7 + 26i along c. Depending on the polarisation, it reflects 44% across c and 54% along c, a contrast of 10 points.", "Between 0.5 and 5 eV, a small sphere of it in water absorbs with its most prominent peak at 4.76 eV, where its cross-section for each volume is 50 μm² per μm³ and ε is −0.70 + 7.5i for the polarisation that absorbs most. The sphere's plasmon needs ε₁ near −3.5 and a small ε₂.", "From 3.72 eV to 4.82 eV, ε₁ is negative for one polarisation and positive for another, and that is the widest of several such stretches. But to count as hyperbolic it has to be larger in size than ε₂ in both, and no such range is 0.05 eV wide. Within that stretch it comes nearest at 4.32 eV, where ε is −3.1 + 11i across c and 2.8 + 8.0i along c."]}, "run_times": {"this_property": ["r²SCAN single point with independent-particle optics (12 atoms, 588 k-points, 147-point k-mesh for the optics, 167 bands, k·p interpolation between the k-points, spin-polarised): 50 s on 16 vCPUs (AMD EPYC)."]}}